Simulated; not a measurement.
{"formula": "V2WO8", "space_group": "Cm", "property": "vacancy", "of": {"defect": "W vacancy", "ends_as": "another defect, in which one V atom has moved into the empty site", "charge": 0}, "method": {"name": "r²SCAN supercell, relaxed in a fixed cell", "program": "dft", "known_error": "In 25 pure metals the vacancy's energy was 0.3 eV from the measured one on average and up to 1.1 eV off, and five vacancies other than O's in compounds with a gap were 0.2 to 1.1 eV too low; no alloy or metallic compound was checked, and of magnetic compounds only two oxides, whose O vacancies were 0.3 and 0.9 eV too high."}, "notes": ["Those differ slightly, which adds to the error of any difference between the runs, and can by itself fail a check.", "It is in a supercell of 99 atoms that repeats every 11.0 Å.", "In the compound the chemical potential of W is at most its element's, and wherever it is lower, the vacancy costs less by as much.", "Only the neutral defect was calculated, though in a crystal with a gap a charged one may cost less.", "The values leave out spin–orbit coupling.", "The remaining notes are on the crystal's structure and ground state.", "The gap in r²SCAN is typically 20 to 30% too narrow, by our tests."], "caution": "Some of these results are doubtful; see the notes after them.", "structure": {"cell": {"a": 18.967, "b": 3.665, "c": 4.107, "beta": 90.12}, "sites": [["V", "2a", 0, 0, 0], ["V", "2a", 0.3792, 0, 0.2066], ["W", "2a", 0.1899, 0, 0.0252], ["O", "2a", 0.0007, 0, 0.6158], ["O", "2a", 0.0908, 0, 0.0978], ["O", "2a", 0.1898, 0, 0.6052], ["O", "2a", 0.2884, 0, 0.1023], ["O", "2a", 0.3777, 0, 0.5907], ["O", "2a", 0.4806, 0, 0.0955], ["O", "2a", 0.6894, 0, 0.1147], ["O", "2a", 0.8981, 0, 0.112]], "relaxed_in": "r²SCAN", "starting_structure": "a calculated one from the Alexandria database"}, "values": {"formation_energy_with_its_atom_put_in_its_element_eV": 12.41, "the_same_with_no_atom_moved_eV": 18.64, "element_as": "bcc W (space group Im-3m)", "change_of_net_moment_muB": 0.0}, "ground_state": {"method": "r²SCAN", "program": "dft", "energy_above_hull_meV_per_atom": 25, "magnetic_order": "none"}, "notes_on_the_results": {"notes": ["Relaxing moves the nearest atoms: 5 O by between 0.20 Å inwards and 1.02 Å outwards. That counts only the distance from the site, and the whole move is up to 1.73 Å. One V atom has left its own site and ends in the empty one. The distances that shorten by 0.4 Å or more, to under 3.6 Å, are 1 O–V from 4.36 to 1.62 Å, 1 O–V from 5.49 to 1.71 Å, 2 O–V from 4.06 to 1.79 Å, 1 O–O from 2.62 to 1.22 Å, 1 O–O from 2.72 to 1.37 Å, 1 V–V from 7.24 to 3.40 Å and 17 more, which may include new bonds. Further out, 1 V and 1 O move by 1.7 to 4.0 Å.", "The crystal's gap in r²SCAN is 1.62 eV, and the vacancy leaves 2.0 empty states in it, about 0.5 eV above the valence band.", "Many real oxides, nitrides and halides trap a hole on one or two anions beside a cation's vacancy, and a functional without exact exchange tends to spread it. So such a vacancy's empty levels may lie much deeper in the gap, and nothing here shows that it is a shallow acceptor.", "A learned potential (PET-OMat) gave DFT its first guess. It also pushed the atoms around this vacancy to look for other minima, and the lowest that it reached in that way led DFT to a higher form. Ten further starting structures for DFT had a new bond or two between the vacancy's anions, or one anion moved into the empty site. Those gave no clearly lower form. The potential also relaxed nearby atoms of other elements into the empty site. Only its lowest result was a further starting structure for DFT, with one V moved in from 3.7 Å away. That led to the lowest form. A form with the site still empty could persist behind a barrier, which wasn't calculated. Such a search can miss a still lower form. Also relaxed: the same site from a pushed guess, 0.99 eV higher (its largest move is O's 2.07 Å and its shortest new contact is O–O at 1.30 Å); the same site from a starting structure with an anion in the empty site, 1.04 eV higher (its largest move is O's 2.43 Å and its shortest new contact is O–O at 1.31 Å); the same site from a starting structure with an anion in the empty site, 1.11 eV higher (its largest move is O's 2.27 Å, its shortest new contact is O–O at 1.38 Å and its highest filled level lies about 0.8 eV above the valence band); the same site from a starting structure with bonded anions, 1.14 eV higher; the same site from a starting structure with bonded anions, 1.33 eV higher; the same site from a starting structure with an anion in the empty site, 1.55 eV higher; the same site from a starting structure with bonded anions, 1.57 eV higher; the same site from a starting structure with bonded anions, 1.83 eV higher; the same site from a starting structure with bonded anions, 2.25 eV higher; the same site from a starting structure with bonded anions, 2.35 eV higher; the same site from the undistorted crystal, 2.42 eV higher. Part of that comparison is only on the relaxation's coarser k-points."]}, "run_times": {"this_property": ["The learned potential PET-OMat, relaxations of a supercell with a vacancy (98 atoms, 1 defect position): 5.8 min on 16 vCPUs (AMD EPYC).", "r²SCAN relaxation in a fixed cell, 15 runs (98 atoms, 6 k-points): from 96 s (14 steps) to 6.0 min (spin-polarised, 20 steps) on 16 vCPUs, summing to 46 min.", "r²SCAN single point, 26 runs (98 atoms, spin-polarised): from 31 s to 2.1 min (both of those: 6 k-points) on 16 vCPUs, summing to 28 min.", "r²SCAN single point, 2 runs (11 atoms): 10 s (54 k-points) and 14 s (144 k-points) on 4 vCPUs (AMD EPYC).", "r²SCAN single point (98 atoms, 6 k-points, spin-polarised): 3.4 min on 16 vCPUs (AMD EPYC).", "r²SCAN relaxation in a fixed cell, 2 runs (6 k-points): 73 s (99 atoms, 7 steps) and 1.8 min (98 atoms, 25 steps) on 16 vCPUs (Intel Xeon).", "r²SCAN single point, 5 runs (98 atoms): from 3.1 min (6 k-points) to 14 min (6 k-points, spin-polarised) on 4 vCPUs (Intel Xeon), summing to 29 min.", "Together these used 25 vCPU-hours.", "Its runs, timed or not, include those on the perfect crystal, but not any shared ones behind its element's energy.", "Besides those, the learned potential PET-OMat, relaxations with an atom of another element moved into the empty site: 26 min on 16 vCPUs (AMD EPYC), for 64 vacancies at once."]}}